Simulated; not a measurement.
{"formula": "Ce3Si6N11", "space_group": "P4bm", "property": "spontaneous polarisation and its reversal", "method": {"name": "r²SCAN, with a search for a non-polar structure from which the Berry phase could be followed, at 0 K", "program": "The DFT code, with our own scripts for that search", "known_error": "The error of these figures isn't known, since our tests against measurement counted no such run."}, "notes": ["The search went on to far references, which take a large shear, or a shift of over 1.2 Å for some atom or 0.56 Å as a root mean square.", "Of three far references that were found, DFT was given only the one that a learned potential, PET-OMat, chose after relaxing each itself. No value here is the potential's.", "References were sought only in the crystal's primitive cell. An antipolar order that needs a larger cell wasn't tried, and could lie far lower, even below the crystal.", "The remaining notes are on the crystal's structure and ground state.", "r²SCAN leaves the 4f electron of trivalent Ce at the Fermi level, which can make an insulator a metal. A partly filled 4f shell has several states in r²SCAN, and a calculation can end in one that is up to 0.1 eV per atom above the lowest.", "Beside the open 4f shell of trivalent Ce, Eu or Yb, the gap in r²SCAN usually opens at the 4f levels, and was 4 to 8 times too narrow in our tests on five oxides.", "r²SCAN can choose the wrong magnetic order, or give one to a crystal that really has none."], "caution": "Some of these results are doubtful; see the notes after them.", "values": {"spontaneous_polarisation_μC_per_cm2": null, "switching_barrier_upper_bound_meV_per_atom": null, "polar_well_depth_upper_bound_meV_per_atom": null, "ideal_switching_field_upper_bound_MV_per_cm": null}, "structure": {"cell": {"a": 10.133, "c": 4.853}, "sites": [["Ce", "2a", 0, 0, 0], ["Ce", "4c", 0.1805, 0.6805, 0.0052], ["Si", "4c", 0.3827, 0.8827, 0.0469], ["Si", "8d", 0.0787, 0.2093, 0.5357], ["N", "2b", 0.5, 0, 0.0719], ["N", "4c", 0.3465, 0.8465, 0.7], ["N", "8d", 0.0749, 0.2312, 0.1832], ["N", "8d", 0.0797, 0.8215, 0.6457]], "relaxed_in": "r²SCAN", "starting_structure": "a calculated one from the Materials Project"}, "ground_state": {"method": "r²SCAN", "program": "dft", "energy_above_hull_meV_per_atom": 0, "magnetic_order": "ferromagnetic", "kind_of_order_is_decided_in_this_method": false}, "notes_on_the_results": {"notes": ["No polarisation or barrier is given. The reference is a non-polar structure halfway to the reversed crystal, but it came out with no gap, or one under 0.15 eV, which in a magnet may be a failing of the calculation. Each atom is taken straight to a nearby place of its kind in the reversed copy, so routes on which a group turns far, and most on which layers slide, aren't tried.", "Relaxed with its symmetry held, the reference has space group P4/mbm, and came out 307 meV per atom above the crystal.", "With its own axes and origin, it has a = 10.554 Å and c = 4.046 Å, with Ce at 2a (0, 0, 0), Ce at 4g (0.1799, 0.6799, 0), Si at 4g (0.3888, 0.8888, 0), Si at 8j (0.0718, 0.2128, 0.5), N at 2d (0, 0.5, 0), N at 4h (0.3653, 0.8653, 0.5), N at 8i (0.0707, 0.2315, 0) and N at 8j (0.088, 0.8227, 0.5).", "The reference lies so high that it says little of how firmly the crystal is polar, and no depth is given for the polar well.", "A far one, in space group P2/c, lies 427 meV per atom above the crystal. It gives no polarisation, since a point on the way to it couldn't be calculated.", "The remaining notes are on the crystal's structure and ground state.", "A distortion to a lower symmetry shifts atoms by up to 0.01 Å, which is averaged out in the structure that is given."]}, "run_times": {"this_property": ["r²SCAN relaxation, 7 runs (40 atoms, spin-polarised): from 4.7 min (192 k-points, 2 steps) to 1.9 h (32 k-points, 27 steps) on 16 vCPUs (Intel Xeon), summing to 3.9 h.", "r²SCAN single point, 3 runs (40 atoms, spin-polarised): from 5.0 min (192 k-points) to 23 min (84 k-points) on 16 vCPUs (Intel Xeon), summing to 37 min.", "r²SCAN relaxation, with its SCF unconverged, 2 runs (40 atoms, 32 k-points, spin-polarised): 37 min (10 steps) and 42 min (21 steps) on 16 vCPUs (Intel Xeon).", "The learned potential PET-OMat, screening of polarisation-switching paths (40 atoms, 3 paths): 48 s on 4 vCPUs (AMD EPYC).", "r²SCAN single point with band energies, 2 runs (40 atoms, 72 k-points, spin-polarised): 7.1 min (bands at 15 k-points) and 11 min (bands at 94 k-points) on 16 vCPUs (Intel Xeon).", "r²SCAN single point with Berry-phase polarisation, 2 runs (40 atoms, 45 k-points, spin-polarised): 4.2 to 11 min each on 16 vCPUs (Intel Xeon).", "r²SCAN single point with Berry-phase polarisation, with its SCF unconverged, 9 runs (40 atoms, 45 k-points, spin-polarised): 8.3 to 14 min each on 16 vCPUs (Intel Xeon), summing to 94 min.", "r²SCAN single point with Berry-phase polarisation, stopped by an error, 2 runs (40 atoms, 45 k-points, spin-polarised): 3.0 min each on 16 vCPUs (Intel Xeon).", "Together these used 129 vCPU-hours."]}}